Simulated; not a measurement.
{"formula": "MoFeNiRh", "space_group": "I-4m2", "property": "electric field gradients and quadrupole couplings", "method": {"name": "r²SCAN", "program": "our DFT code", "known_error": "In our tests on 74 crystals, none a known magnet or with a U, 83 quadrupole couplings lay typically 10% from the measured ones, but small ones can be far off, and in four salts with nearly degenerate d orbitals Fe's Mössbauer splittings were mostly 1.6 to 3 times too large."}, "notes": ["The gradients are for atoms at rest. Vzz is the tensor's principal value of largest size. A coupling is the size of eQVzz/h, for the isotope's tabulated quadrupole moment Q (Stone, IAEA, INDC(NDS)-0833, 2021).", "The gradient at Ni is less sure than the known error says. In our repeats of gradients over 0.3 × 10²¹ V/m² that passed our other checks, our DFT code's and VASP's sizes differed by over a quarter at 17 of 48 sites of Ni and 12 of 44 of Ir, against 4% of all others.", "The gradients are those of the magnetic state, whose order, uneven filling of the orbitals or slight distortion can give a site a gradient or an asymmetry that the structure's symmetry forbids. Where it makes a site's atoms differ, the largest is given. An NQR line leaves out the hyperfine field of that order, which would split it.", "The remaining notes are on the crystal's structure and ground state.", "r²SCAN puts the magnetic metals Cr, Fe and Co too low in energy beside many of their compounds, so one that has been made can seem unstable, most of all where that element is among its competing phases.", "r²SCAN can give a metal moments that are too large, or that the real one lacks, and can choose the wrong order."], "caution": "Some of these results are doubtful; see the notes after them.", "structure": {"cell": {"a": 3.703, "c": 7.517}, "sites": [["Mo", "2a", 0, 0, 0], ["Fe", "2b", 0, 0, 0.5], ["Ni", "2c", 0, 0.5, 0.25], ["Rh", "2d", 0, 0.5, 0.75]], "relaxed_in": "r²SCAN", "starting_structure": "a calculated one from the Alexandria database"}, "values": {"sites": {"Mo": {"Vzz_1e21_V_per_m2": 2.41, "asymmetry": 0.0, "Vzz_axis": "along c", "isotope": "95Mo", "quadrupole_coupling_size_MHz": 1.28, "highest_NQR_line_MHz": 0.385}, "Fe": {"Vzz_1e21_V_per_m2": 2.47, "asymmetry": 0.0}, "Ni": {"Vzz_1e21_V_per_m2": -0.16, "asymmetry": 0.0, "isotope": "61Ni", "quadrupole_coupling_size_MHz": 0.633, "highest_NQR_line_MHz": 0.316}, "Rh": {"Vzz_1e21_V_per_m2": -1.15, "asymmetry": 0.0}}}, "ground_state": {"method": "r²SCAN", "program": "our DFT code", "energy_above_hull_meV_per_atom": 89, "magnetic_order": "ferromagnetic"}, "notes_on_the_results": {"notes": ["By Löwdin's projections, Mo's d orbitals hold 5.36 electrons, and dxy + dx²−y² − (dxz + dyz)/2 − dz² is +0.23, with z along the axis of Vzz. These counts move charge from anions to cations, so they compare only between sites with like neighbours, and to about 0.03 electron. A positive imbalance makes Vzz more positive, but uneven p orbitals, which aren't counted, often outweigh it.", "At Fe, Ni and Rh, a coarser mesh of k-points may change the gradient by up to a quarter, or by 0.04 × 10²¹ V/m² where it is small."]}, "run_times": {"this_property": ["Our DFT code, r²SCAN single point with electric field gradients, 2 runs (4 atoms, spin-polarised): 68 s (7,776 k-points) and 2.8 min (21,296 k-points) on 16 vCPUs (AMD EPYC).", "Our DFT code, r²SCAN single point (4 atoms, 3,888 k-points, spin-polarised): 2.2 min on 4 vCPUs (AMD EPYC).", "Together these used 72 vCPU-minutes."]}}